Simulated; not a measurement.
{"formula": "PdS", "space_group": "P4_2/m", "property": "shifts of the vibrations at Γ with pressure", "method": {"name": "harmonic modes at Γ, from force constants by perturbation theory in r²SCAN, in cells with 1% less and more volume, with the shape and atoms relaxed", "program": "The DFT code, with our own scripts for the modes and their slopes", "known_error": "In our tests on 14 insulators without moments, half of 62 measured slopes, all under 10 cm⁻¹ per GPa, were met within 0.4, and nine in ten within 1.1."}, "notes": ["A Grüneisen parameter is −d ln ν/d ln V, and a slope is that times the frequency over the bulk modulus, both at zero pressure and 0 K.", "In our tests, two codes' Grüneisen parameters differed by up to 0.15 for lines above 170 cm⁻¹, and mostly by up to 0.4 for those from 90 to 150, and none under 90 was compared. For a line near 90 cm⁻¹ that pressure softens fast, they were −5.9 and −4.4.", "Polar modes are taken at their transverse frequencies."], "caution": "The crystal's structure or ground state is in some doubt; see the notes after the results.", "structure": {"cell": {"a": 6.474, "c": 6.636}, "sites": [["Pd", "2c", 0, 0.5, 0], ["Pd", "2e", 0, 0, 0.25], ["Pd", "4j", 0.4681, 0.2573, 0], ["S", "8k", 0.193, 0.3079, 0.2287]], "relaxed_in": "r²SCAN", "starting_structure": "a measured one from the Crystallography Open Database"}, "values": {"highest_mode_slope_cm-1_per_GPa": 5.0, "highest_mode_gruneisen_parameter": 1.59, "least_gruneisen_parameter_of_modes_from_50_cm-1": 0.2, "modes": [{"frequency_cm-1": 86, "symmetry": "Bg", "allowed_in": "Raman", "gruneisen_parameter": 0.4, "slope_cm-1_per_GPa": 0.3, "kinetic_energy_and_motion": "Pd 99%"}, {"frequency_cm-1": 113, "symmetry": "Eu", "allowed_in": "infrared", "gruneisen_parameter": 0.2, "slope_cm-1_per_GPa": 0.2, "kinetic_energy_and_motion": "Pd 99%"}, {"frequency_cm-1": 115, "symmetry": "Bg", "allowed_in": "Raman", "gruneisen_parameter": 1.0, "slope_cm-1_per_GPa": 0.9, "kinetic_energy_and_motion": "Pd 99%"}, {"frequency_cm-1": 117, "symmetry": "Ag", "allowed_in": "Raman", "gruneisen_parameter": 1.2, "slope_cm-1_per_GPa": 1.1, "kinetic_energy_and_motion": "Pd 98%"}, {"frequency_cm-1": 120, "symmetry": "Bu", "allowed_in": "neither Raman nor infrared", "gruneisen_parameter": 0.3, "slope_cm-1_per_GPa": 0.3, "kinetic_energy_and_motion": "Pd 72%, S 28%"}, {"frequency_cm-1": 122, "symmetry": "Eu", "allowed_in": "infrared", "gruneisen_parameter": 0.7, "slope_cm-1_per_GPa": 0.7, "kinetic_energy_and_motion": "Pd 92%"}, {"frequency_cm-1": 123, "symmetry": "Eg", "allowed_in": "Raman", "gruneisen_parameter": 0.8, "slope_cm-1_per_GPa": 0.8, "kinetic_energy_and_motion": "Pd 77%, S 23%"}, {"frequency_cm-1": 123, "symmetry": "Au", "allowed_in": "infrared", "gruneisen_parameter": 0.3, "slope_cm-1_per_GPa": 0.3, "kinetic_energy_and_motion": "Pd 99%"}, {"frequency_cm-1": 131, "symmetry": "Ag", "allowed_in": "Raman", "gruneisen_parameter": 0.8, "slope_cm-1_per_GPa": 0.8, "kinetic_energy_and_motion": "Pd 81%, S 19%"}, {"frequency_cm-1": 142, "symmetry": "Eg", "allowed_in": "Raman", "gruneisen_parameter": 1.8, "slope_cm-1_per_GPa": 2.1, "kinetic_energy_and_motion": "Pd 82%, S 18%"}, {"frequency_cm-1": 142, "symmetry": "Bg", "allowed_in": "Raman", "gruneisen_parameter": 1.9, "slope_cm-1_per_GPa": 2.2, "kinetic_energy_and_motion": "Pd 80%, S 20%"}, {"frequency_cm-1": 151, "symmetry": "Eu", "allowed_in": "infrared", "gruneisen_parameter": 0.3, "slope_cm-1_per_GPa": 0.4, "kinetic_energy_and_motion": "Pd 86%"}, {"frequency_cm-1": 173, "symmetry": "Au", "allowed_in": "infrared", "gruneisen_parameter": 0.65, "slope_cm-1_per_GPa": 0.9, "kinetic_energy_and_motion": "Pd 85%, S 15%"}, {"frequency_cm-1": 192, "symmetry": "Eu", "allowed_in": "infrared", "gruneisen_parameter": 1.77, "slope_cm-1_per_GPa": 2.7, "kinetic_energy_and_motion": "Pd 97%"}, {"frequency_cm-1": 196, "symmetry": "Bu", "allowed_in": "neither Raman nor infrared", "gruneisen_parameter": 1.77, "slope_cm-1_per_GPa": 2.8, "kinetic_energy_and_motion": "Pd 97%"}, {"frequency_cm-1": 299, "symmetry": "Bu", "allowed_in": "neither Raman nor infrared", "gruneisen_parameter": 1.25, "slope_cm-1_per_GPa": 3.0, "kinetic_energy_and_motion": "S 84%, Pd 16%; stretches Pd–S"}, {"frequency_cm-1": 302, "symmetry": "Eg", "allowed_in": "Raman", "gruneisen_parameter": 1.69, "slope_cm-1_per_GPa": 4.1, "kinetic_energy_and_motion": "S 84%, Pd 16%; stretches Pd–S"}, {"frequency_cm-1": 317, "symmetry": "Eg", "allowed_in": "Raman", "gruneisen_parameter": 1.83, "slope_cm-1_per_GPa": 4.7, "kinetic_energy_and_motion": "S 83%, Pd 17%; stretches Pd–S"}, {"frequency_cm-1": 319, "symmetry": "Ag", "allowed_in": "Raman", "gruneisen_parameter": 1.25, "slope_cm-1_per_GPa": 3.2, "kinetic_energy_and_motion": "S 85%; stretches Pd–S"}, {"frequency_cm-1": 321, "symmetry": "Bu", "allowed_in": "neither Raman nor infrared", "gruneisen_parameter": 1.56, "slope_cm-1_per_GPa": 4.0, "kinetic_energy_and_motion": "S 89%; stretches Pd–S"}, {"frequency_cm-1": 322, "symmetry": "Au", "allowed_in": "infrared", "gruneisen_parameter": 1.81, "slope_cm-1_per_GPa": 4.7, "kinetic_energy_and_motion": "S 100%; stretches Pd–S"}, {"frequency_cm-1": 332, "symmetry": "Bg", "allowed_in": "Raman", "gruneisen_parameter": 1.9, "slope_cm-1_per_GPa": 5.1, "kinetic_energy_and_motion": "S 80%, Pd 20%; stretches Pd–S"}, {"frequency_cm-1": 335, "symmetry": "Au", "allowed_in": "infrared", "gruneisen_parameter": 1.49, "slope_cm-1_per_GPa": 4.0, "kinetic_energy_and_motion": "S 85%, Pd 15%; stretches Pd–S"}, {"frequency_cm-1": 340, "symmetry": "Eg", "allowed_in": "Raman", "gruneisen_parameter": 1.76, "slope_cm-1_per_GPa": 4.8, "kinetic_energy_and_motion": "S 93%; stretches Pd–S"}, {"frequency_cm-1": 349, "symmetry": "Eu", "allowed_in": "infrared", "gruneisen_parameter": 1.58, "slope_cm-1_per_GPa": 4.5, "kinetic_energy_and_motion": "S 93%; stretches Pd–S"}, {"frequency_cm-1": 355, "symmetry": "Eu", "allowed_in": "infrared", "gruneisen_parameter": 1.45, "slope_cm-1_per_GPa": 4.1, "kinetic_energy_and_motion": "S 78%, Pd 22%; stretches Pd–S"}, {"frequency_cm-1": 363, "symmetry": "Ag", "allowed_in": "Raman", "gruneisen_parameter": 1.36, "slope_cm-1_per_GPa": 4.0, "kinetic_energy_and_motion": "S 98%; stretches Pd–S"}, {"frequency_cm-1": 364, "symmetry": "Bu", "allowed_in": "neither Raman nor infrared", "gruneisen_parameter": 1.9, "slope_cm-1_per_GPa": 5.6, "kinetic_energy_and_motion": "S 96%; stretches Pd–S"}, {"frequency_cm-1": 364, "symmetry": "Eu", "allowed_in": "infrared", "gruneisen_parameter": 1.81, "slope_cm-1_per_GPa": 5.3, "kinetic_energy_and_motion": "S 79%, Pd 21%; stretches Pd–S"}, {"frequency_cm-1": 365, "symmetry": "Au", "allowed_in": "infrared", "gruneisen_parameter": 1.58, "slope_cm-1_per_GPa": 4.7, "kinetic_energy_and_motion": "S 76%, Pd 24%; stretches Pd–S"}, {"frequency_cm-1": 366, "symmetry": "Bg", "allowed_in": "Raman", "gruneisen_parameter": 1.09, "slope_cm-1_per_GPa": 3.2, "kinetic_energy_and_motion": "S 99%"}, {"frequency_cm-1": 370, "symmetry": "Ag", "allowed_in": "Raman", "gruneisen_parameter": 2.0, "slope_cm-1_per_GPa": 6.0, "kinetic_energy_and_motion": "S 97%; stretches Pd–S"}, {"frequency_cm-1": 387, "symmetry": "Bg", "allowed_in": "Raman", "gruneisen_parameter": 1.59, "slope_cm-1_per_GPa": 5.0, "kinetic_energy_and_motion": "S 99%; stretches Pd–S"}], "bulk_modulus_GPa": 124, "percent_change_of_axes_for_1_percent_of_volume": {"a": 0.35, "c": 0.29}}, "ground_state": {"method": "r²SCAN", "program": "dft", "energy_above_hull_meV_per_atom": 0, "magnetic_order": "none"}, "notes_on_the_results": {"notes": ["A separate calculation of its harmonic spectrum, by frozen waves, found no imaginary mode at its own wavevectors.", "The remaining notes are on the crystal's structure and ground state.", "In r²SCAN, a gap as narrow as this crystal's is often half the real one, or less."]}, "run_times": {"this_property": ["r²SCAN relaxation in a fixed cell, 5 runs (16 atoms, 128 k-points): from 8 s (1 step) to 13 s (4 steps) on 16 vCPUs (AMD EPYC), summing to 49 s.", "r²SCAN DFPT Γ-point phonons with their ground state, 3 runs (16 atoms, 128 k-points): 54 to 63 s each on 16 vCPUs (AMD EPYC), summing to 2.9 min.", "Together these used 59 vCPU-minutes."]}}